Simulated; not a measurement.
{"step": "Al(Me-amd)I2* → AlI2* + Me-amd*", "abbreviations": {"Me-amd": "N,N'-dimethylacetamidinate, C4H9N2"}, "face": "IrAl(110)", "about": "Part of a network of reactions for the thermal atomic layer deposition of IrAl on itself. The slab was cut from the crystal at rev-vdW-DF2's lattice (a = 3.006 Å), and is 6.5 Å thick, with its lowest 50% of atoms held and Al and Ir outermost. In rev-vdW-DF2 it had the lowest surface energy, by only 1 to 3%, of 8 endings of 5 low-index faces that aren't polar, each in its smallest cell, at chemical potentials midway between those of the film's equilibria with its two neighbouring solids. In rev-vdW-DF2's tests of this slab with Cl, CO and an adatom, a finer k-mesh than the energies' moved an energy of adsorption by up to 0.04 eV (2.2%), a wider cell (where the site was the same) by 0.02 eV (1.0%), and more held layers by 0.08 eV (4.1%), where the percentages are of those energies' mean size.", "method": "Plane-wave PAW DFT in our DFT code. rev-vdW-DF2 made the structures and vibrations, from starts that learned potentials proposed, and r²SCAN+rVV10, optB88-vdW and RPBE are single points on those structures. optB88-vdW is close kin to rev-vdW-DF2, so their agreement shows little, and RPBE has no dispersion, so it binds large fragments too weakly. A star marks what is adsorbed. Each fragment is alone in its cell on a clean face, where a film that grows is crowded and rough. Energies are electronic, with no zero-point energy unless they say so. The slab is Al32Ir32, with its lowest 32 atoms held, in a cell of 1.02 nm² by 25 Å, with a dipole correction. Its k-mesh is 2×2 shifted for structures and 3×3 for energies, which are extrapolated from a Gaussian smearing of 0.2 eV. Each energy had a search for lower electronic states. rev-vdW-DF2's also tested for a magnet, and the other methods have spin only where it found one. Wavenumbers are with the slab held still, so by the reduced mass the stretch of a bond to one of its atoms is too low, by up to about half where that atom is much the lighter. Reactants and products are each at their lowest found, and apart, from runs that aren't among those timed here. Free molecules and solids were relaxed in rev-vdW-DF2 too, in cells and meshes of their own, and each method has one cutoff for them and the slab. Atoms count as bonded within 1.22 times the sum of their covalent radii plus 0.1 Å, and hollows of different stacking aren't told apart.", "search": "The learned potential PET-MAD began 32 scans, and refined the lowest, which it also tried at 24 other places. Another learned potential climbed from 32 copies of the lowest tops. DFT tried 4 of the lowest paths, and a lower one may exist. Moves between sites and conformers are taken to be faster than the step. One calculator jumped between all these structures, which is the likely cause of any warning on its trajectory's energy.", "known_errors": ["Against 15 barriers of small molecules on Ru, Rh, Ir and NiAl, derived from measurements (three are those of functionals that match molecular beams, one of them RPBE), the mean absolute error was 0.41 eV (46% of the mean size) in rev-vdW-DF2, 0.50 (55%) in r²SCAN+rVV10, 0.35 (39%) in optB88-vdW and 0.16 (18%) in RPBE. On average rev-vdW-DF2 put the 7 from the gas 0.56 eV (77%) too low, the 5 splittings on the surface 0.29 eV (31%) too low and the 3 recombinations 0.28 eV (22%) too high. In rev-vdW-DF2, 29 differences between them of over 0.2 eV (0.87 on average) were 58% off, and 86% had the right sign. So rev-vdW-DF2 missed our pass mark (0.2 eV and 25%, with differences under 50% off and 85% right in sign). RPBE met it. Trends between faces are barely tested. No measured case had a halogen, a precursor or a large ligand, or was on Mo or a silicide.", "In all 26 whole reactions that were checked against tabulated enthalpies (of metal halides, carbonyls and RuO₄), all four methods put the way from the gaseous precursor to the film too far uphill, by a mean 1.6 to 1.9 eV a molecule (47% to 57% of the mean size). Their spread doesn't show this error, and how it's shared among the steps is unknown.", "A random 162 steps were searched again on PET-MAD alone, about three times as hard and from another seed. In rev-vdW-DF2 its top was over 0.1 eV lower (about 14% of a typical barrier) in 24, and that much higher in 11. Only 10 of the lower ones were converged saddles that lead to the products, and those were at most 0.5 eV lower.", "As a test of the program alone, VASP made r²SCAN+rVV10 single points on the same structures for 1099 steps of smaller fragments without spin. Its barriers differed from our DFT code's by a mean 0.004 eV (0.6% of their mean size), and by at most 0.03."], "outcome": "The top is a saddle that was converged on DFT's forces, with a negative curvature along its mode. DFT relaxations from its two sides gave the structures before and after it. Those could stop at 0.05 eV/Å, so either may be a shelf and no true minimum.", "top_above_the_reactants_eV": {"rev-vdW-DF2": 0.28, "r²SCAN+rVV10": 0.35, "optB88-vdW": 0.28, "RPBE": 0.19, "range": "0.16 eV, 58% of their mean size (0.07 eV without RPBE)"}, "top_above_the_free_molecule_eV": {"rev-vdW-DF2": -2.31, "r²SCAN+rVV10": -2.57, "optB88-vdW": -2.31, "RPBE": -0.33, "range": "2.24 eV, 119% of their mean size (0.26 eV without RPBE)", "signs": "agree"}, "reaction_energy_eV": {"rev-vdW-DF2": 0.23, "r²SCAN+rVV10": 0.2, "optB88-vdW": 0.38, "RPBE": -0.04, "range": "0.42 eV, 198% of their mean size (0.18 eV without RPBE)", "signs": "differ, but only by RPBE's"}, "rates": {"about": "By transition-state theory, at kT/h over the highest in free energy of the top and the two sides, with no tunnelling, diffusion or count of equivalent paths. Where two fragments meet, a constant is per site, and is to be multiplied by both coverages. The adsorbate's atoms vibrate harmonically on a rigid slab, with imaginary modes and those under 50 cm⁻¹ raised to that, which understates the entropy of what is loosely bound.", "°C": [200, 300, 400], "forward": {"rev-vdW-DF2_zero_point_change_to_the_top_eV": -0.02, "rev-vdW-DF2_prefactor_over_the_top_at_300_°C_per_s": "7.1e+12", "log10_rate_constant_per_s": {"rev-vdW-DF2": [10.0, 10.5, 10.9], "r²SCAN+rVV10": [9.3, 10.0, 10.4], "optB88-vdW": [9.7, 10.5, 10.9], "RPBE": [10.9, 11.3, 11.5], "range": [1.6, 1.3, 1.1], "range_without_RPBE": [0.7, 0.5, 0.5]}}, "backward": {"rev-vdW-DF2_zero_point_change_to_the_top_eV": -0.01, "rev-vdW-DF2_prefactor_over_the_top_at_300_°C_per_s": "1.4e+12", "log10_rate_constant_per_s": {"rev-vdW-DF2": [11.8, 11.9, 11.9], "r²SCAN+rVV10": [10.8, 11.0, 11.2], "optB88-vdW": [13.0, 13.1, 13.0], "RPBE": [9.8, 10.3, 10.5], "range": [3.2, 2.8, 2.5], "range_without_RPBE": [2.2, 2.1, 1.8]}}, "from_the_gas": {"about": "Of an ideal gas that is trapped at every collision, and then either leaves or takes this step, on 15 sites a nm².", "collisions_per_site_and_s_at_10_Pa": [4200.0, 3800.0, 3500.0], "log10_chance_per_collision": {"rev-vdW-DF2": [0.0, 0.0, 0.0], "r²SCAN+rVV10": [0.0, 0.0, 0.0], "optB88-vdW": [0.0, 0.0, 0.0], "RPBE": [-5.2, -5.7, -6.0], "range": [5.2, 5.7, 6.0], "range_without_RPBE": [0.0, 0.0, 0.0]}}}, "in_rev-vdW-DF2": {"apart": {"Al(Me-amd)I2*": "Al to 1 Al and 2 Ir; N to 1 Al; N to 1 Ir; I to 1 Al and 1 Ir", "AlI2*": "Al to 2 Al and 1 Ir; I to 1 Ir", "Me-amd*": "N to 1 Ir (×2)"}, "along_the_path": {"before": {"eV_against_the_top_on_the_structures_mesh": -0.19, "parting_Al1–N12_Å": 2.07, "bonded": "Al to 1 Al and 1 Ir; N to 1 Ir; N to 1 Al; I to 1 Al and 1 Ir"}, "top": {"eV_against_the_top_on_the_structures_mesh": 0.0, "parting_Al1–N12_Å": 2.86, "bonded": "Al to 1 Ir; N to 1 Ir; N to 1 Al; I to 1 Ir"}, "after": {"eV_against_the_top_on_the_structures_mesh": -0.03, "parting_Al1–N12_Å": 3.61, "bonded": "Al to 1 Al and 1 Ir; N to 1 Ir; N to 1 Al; I to 1 Ir"}}, "at_the_top": {"bonds_to_the_slab_Å": {"Al1–Ir(s)": [2.35], "N6–Ir(s)": [2.14], "N12–Al(s)": [1.97], "I17–Ir(s)": [2.82]}, "own_bonds_Å": {"C2–N6": 1.47, "N6–C7": 1.33, "C7–C8": 1.51, "C7–N12": 1.35, "N12–C13": 1.47, "Al1–I17": 2.73, "Al1–I18": 2.53}, "bader_charge_e": 0.02, "bader_charges_e": {"Al1": 1.84, "C2": 0.31, "N6": -1.08, "C7": 1.0, "C8": 0.01, "N12": -1.36, "C13": 0.29, "I17": -0.47, "I18": -0.71}, "work_function_eV": {"clean": 5.22, "with_it": 4.3}, "d_band_centre_of_the_bonded_atoms_when_clean_eV": -1.69, "largest_move_of_a_slab_atom_Å": 0.28, "wavenumbers_cm-1": "82i 21 27 37 63 64 92 97 111 114 141 151 190 222 228 242 253 274 312 381 430 469 529 557 626 810 955 1005 1021 1081 1088 1100 1120 1145 1342 1362 1369 1405 1412 1420 1426 1443 1447 1465 1505 2859 2896 2909 2949 2955 3003 3005 3013 3084", "structure_Å": "Al1 0.00 0.00 2.14; C2 -4.40 1.80 2.72; H3 -4.81 0.96 2.13; H4 -5.18 2.59 2.76; H5 -4.19 1.43 3.73; N6 -3.20 2.29 2.04; C7 -2.14 2.61 2.78; C8 -2.29 2.91 4.26; H9 -1.80 3.88 4.47; H10 -1.78 2.15 4.87; H11 -3.33 2.99 4.57; N12 -0.91 2.70 2.22; C13 0.15 3.38 2.98; H14 0.26 2.99 4.00; H15 1.11 3.21 2.45; H16 -0.02 4.47 3.01; I17 -1.80 -2.00 2.63; I18 1.32 0.12 4.30; Ir(s) 0.14 0.10 -0.20; Ir(s) -3.34 2.52 -0.09; Al(s) -0.70 2.57 0.27; Ir(s) -1.57 -2.40 -0.15"}}, "notes": ["No barrier was sought between the gas and its adsorbed state.", "In optB88-vdW the top lies below the reactants or the products, so the barrier is only the rise to the higher of those."], "run_times": ["a search for a fragment's poses with the learned potential PET-MAD (82 atoms): 851 s on 16 vCPUs (AMD EPYC).", "a search for a step's saddles with the learned potential PET-MAD (82 atoms): 2,353 s on 16 vCPUs (Intel Xeon).", "rev-vdW-DF2 search for a saddle and its ends in our DFT code, with the learned potential PET-MAD choosing the steps, 2 runs (82 atoms): 189 to 456 s each on 16 vCPUs (AMD EPYC).", "rev-vdW-DF2 relaxation of a slab in our DFT code (64 atoms): 18 s on 16 vCPUs (AMD EPYC).", "rev-vdW-DF2 single point on a slab in our DFT code, with a search for lower electronic states, 3 runs (64 to 82 atoms): 13 to 243 s each on 16 vCPUs (AMD EPYC).", "r²SCAN+rVV10 single point on a slab in our DFT code, with a search for lower electronic states, 2 runs (64 to 82 atoms): 79 to 96 s each on 16 vCPUs (AMD EPYC).", "optB88-vdW single point on a slab in our DFT code, with a search for lower electronic states, 2 runs (64 to 82 atoms): 30 to 35 s each on 16 vCPUs (AMD EPYC).", "RPBE single point on a slab in our DFT code, with a search for lower electronic states, 2 runs (64 to 82 atoms): 19 to 28 s each on 16 vCPUs (AMD EPYC).", "searches for saddles and their ends with a learned potential, and not DFT (82 atoms): 30 s on one shared H100.", "rev-vdW-DF2 force constants of an adsorbate by finite differences in our DFT code, 3 runs (82 atoms): 711 to 1,443 s each on 16 vCPUs (Intel Xeon)."]}